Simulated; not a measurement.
{"material": "amorphous SiO₂/largely crystalline HfO₂ with an oxide layer of 75% Sc and 25% Mg", "family": "dipole layers between amorphous silica and largely crystalline hafnia", "design": {"dopant": "Mg", "codopant": "Sc", "share": 75}, "added_cations_1e14_per_cm2": {"Mg": 1.81, "Sc": 5.44}, "method": "Learned potentials made this structure. NEP89 quenched the two films, and PET-MAD relaxed them, and then, with every mass set to 25 u, melted the middle of the stack at 5000 K, held it at 3200 K for 4.5 ps, cooled it to 1400 K in 9 ps and then to 100 K, and relaxed it. r²SCAN at 500 eV (PAW, Γ point, dipole correction) then relaxed it for up to 12 steps, towards 0.12 eV/Å. Atoms tagged 0 stayed where the potentials put them, and those tagged 2 moved as one body. The undoped stacks' and crystalline oxides' values were calculated beforehand in the DFT code, with the same PAW files. A threshold shift is the vacuum step of a blank, which is the same stack with a layer of HfO₂, less this stack's.", "check_against_measurements": "This method missed its check: for six elements, differences between mean shifts were 0.32 V off, where 0.25 was allowed and predicting no change gives 0.44. That supports a large change's direction, and not its size. The other quantities are unchecked. Measured with Sc alone, in other stacks: −0.05 V for a whole film of its oxide, with fixed charge taken out (Adachi et al., ECS Transactions 11(4), 157, 2007).", "limits": "There is no silicon channel, gate metal or fixed charge, and the layer was put at the interface by hand. The potentials have no explicit long-range electrostatics. PET-MAD's energies favour large dipoles more than r²SCAN's do, so it probably exaggerates differences between layers. The slab's free faces can set its gap. The melt's height is fixed by an assumed volume for each oxide, which the added thickness mostly repeats.", "note": "This is one small glass. Its step scatters from glass to glass by 0.6 to 1.2 V, depending on the layer, so only the mean of many is a prediction. A state's shares are as the DFT code divides it among the atoms, and another division would give other shares.", "zero_of_the_shifts": "The blank only adds HfO₂ to HfO₂, which should shift nothing, yet its vacuum step lies 0.26 ± 0.05 V from that of the stack with no layer, for an unknown cause. So the zero of these shifts is unsure by about that much, and those from the blank were mostly more negative than the measured ones. This layer's mean shift is negative from the blank and positive from the stack with no layer, so the calculation doesn't show which way it moves a threshold.", "threshold_shift_of_all_cells_V": {"mean": -0.183, "standard_error": 0.07, "cells": 128, "mean_from_the_stack_with_no_layer": 0.082}, "r2SCAN": {"vacuum_step_hafnia_less_silica_eV": -1.254, "slab_gap_eV": 3.82, "highest_filled_state_shares": {"O": 0.94, "Si": 0.01, "Hf": 0.03, "Mg": 0.0, "Sc": 0.01}, "lowest_empty_state_shares": {"O": 0.21, "Si": 0.02, "Hf": 0.0, "Mg": 0.0, "Sc": 0.76}, "threshold_shift_V": -0.372, "largest_force_left_eV_per_angstrom": 0.114, "dopants": {"Mg": {"effective_coordination_number": 4.38, "oxygen_bond_angstrom": 2.025, "share_of_its_oxygens_on_Si": 0.67, "share_of_its_oxygens_on_Hf": 0.44}, "Sc": {"effective_coordination_number": 4.79, "oxygen_bond_angstrom": 2.066, "share_of_its_oxygens_on_Si": 0.56, "share_of_its_oxygens_on_Hf": 0.56}}, "Si_O_Si_bridges": 39, "oxygens_on_one_Si": 18, "O_O_bonds": 0}, "structure_from_the_learned_potentials": {"cell_angstrom": [10.5, 10.5, 28.0], "elements": "O Si O O O O O O O O O O O Si Si Si O O Si Si O O O O Si Si O Si Si O Si O Si O O O O Si O Si Si O O O Si O O O O O Si O O O O O O O Si O Si O Si O O Si Si Si Si O O O O Hf O O O Hf O O O Hf O O Hf O O Hf Hf O O Hf O O O O Hf O O O O Hf Hf O Hf O Hf Hf O Hf O O O Hf O O Hf O O Hf O O O Hf Hf O Hf O O O O Hf Hf O O Hf O O O O O Hf O O O Mg O O Sc O O O O Sc Sc Mg Sc Sc O Sc O O O", "tags": "1001100011101111001100100000111001101100011111010110100111100001110011001211212221112211222111111221212222212112122211212211211122122112211122211111111111111111111", "positions_angstrom": [[5.746, 1.37, 12.11], [8.002, 7.991, 5.917], [7.133, 3.147, 7.287], [7.977, 6.45, 9.286], [1.308, 7.459, 10.348], [8.863, 3.274, 5.38], [6.727, 7.056, 5.53], [1.797, 2.548, 8.366], [0.507, 3.632, 10.2], [5.279, 5.576, 13.105], [10.362, 6.491, 14.468], [3.029, 1.208, 6.452], [0.056, 9.722, 11.78], [6.479, 0.626, 10.893], [7.526, 8.265, 13.742], [0.779, 5.21, 14.087], [7.755, 9.486, 5.255], [6.931, 1.698, 5.031], [5.27, 6.818, 12.067], [3.907, 9.824, 15.298], [6.109, 5.636, 7.663], [7.339, 0.576, 7.391], [0.114, 1.135, 15.041], [2.779, 5.827, 8.268], [5.842, 5.8, 6.076], [6.678, 1.872, 8.158], [9.803, 2.257, 7.835], [6.895, 0.259, 5.832], [4.769, 8.941, 9.245], [0.689, 4.74, 12.526], [1.628, 4.108, 11.344], [10.271, 7.116, 8.048], [10.006, 3.238, 6.517], [10.465, 1.826, 12.481], [2.654, 2.996, 11.908], [5.298, 10.439, 5.834], [8.183, 4.516, 13.794], [1.646, 1.119, 15.483], [10.113, 4.796, 6.963], [2.876, 5.554, 6.668], [8.895, 7.682, 8.706], [6.938, 1.722, 9.741], [1.99, 9.36, 17.523], [3.567, 7.99, 9.874], [9.023, 9.256, 11.424], [5.666, 6.253, 10.556], [8.03, 8.326, 7.501], [3.766, 7.47, 12.406], [1.516, 6.285, 6.083], [8.728, 8.223, 12.63], [0.706, 0.76, 11.607], [4.183, 9.732, 8.0], [5.436, 9.973, 10.305], [0.881, 2.665, 5.868], [4.234, 6.1, 5.945], [7.868, 10.416, 11.412], [4.62, 0.0, 14.056], [2.274, 0.245, 11.895], [2.496, 6.567, 9.713], [3.01, 3.944, 6.475], [10.464, 6.344, 6.624], [6.355, 4.455, 5.26], [4.367, 0.51, 7.038], [2.602, 5.283, 10.699], [0.408, 1.025, 9.999], [6.375, 6.472, 9.066], [2.219, 2.569, 6.787], [7.271, 3.165, 5.675], [0.402, 2.387, 9.139], [5.859, 7.944, 8.674], [9.401, 7.14, 5.618], [5.075, 1.674, 7.94], [5.53, 2.269, 17.248], [9.063, 9.937, 22.541], [4.25, 4.599, 18.32], [1.639, 1.404, 17.112], [5.563, 8.474, 21.148], [9.141, 5.655, 18.887], [2.063, 0.697, 20.961], [2.064, 3.222, 21.15], [7.314, 0.731, 22.917], [7.426, 3.092, 17.466], [7.498, 7.099, 19.241], [9.201, 6.852, 17.217], [7.312, 7.355, 21.438], [3.811, 5.982, 22.909], [0.13, 7.139, 19.363], [2.055, 0.392, 18.901], [2.064, 9.939, 22.543], [3.814, 8.79, 22.969], [9.061, 0.691, 20.958], [5.351, 0.683, 18.698], [3.848, 6.955, 19.34], [9.247, 4.252, 17.272], [7.493, 9.763, 14.422], [7.28, 4.539, 18.904], [3.959, 3.348, 16.299], [3.813, 0.731, 22.913], [2.063, 8.472, 21.151], [0.023, 4.057, 15.02], [5.564, 5.948, 20.956], [2.371, 5.415, 18.747], [3.813, 2.106, 21.442], [9.063, 3.217, 21.153], [5.563, 4.691, 22.538], [7.31, 3.541, 22.968], [3.812, 7.358, 21.44], [8.87, 0.317, 18.845], [7.312, 8.789, 22.965], [0.324, 8.275, 17.769], [5.612, 7.34, 17.458], [0.314, 3.538, 22.968], [7.26, 1.794, 19.264], [5.564, 9.94, 22.541], [9.065, 8.468, 21.15], [0.31, 5.979, 22.918], [3.736, 8.281, 17.696], [4.618, 4.998, 15.6], [9.066, 5.941, 20.957], [8.856, 5.494, 15.399], [2.057, 5.946, 20.959], [3.814, 3.541, 22.968], [0.396, 1.893, 19.298], [0.383, 3.08, 17.65], [0.313, 7.352, 21.443], [2.295, 5.461, 14.454], [5.684, 5.872, 18.863], [4.553, 10.191, 16.783], [0.314, 8.788, 22.969], [7.312, 5.982, 22.909], [2.66, 2.267, 14.934], [2.063, 4.69, 22.541], [7.312, 2.104, 21.443], [7.042, 4.575, 16.176], [3.684, 1.756, 19.27], [0.314, 2.103, 21.442], [5.563, 3.224, 21.147], [3.9, 9.722, 19.151], [5.073, 2.659, 14.422], [7.07, 9.869, 18.442], [5.566, 0.698, 20.961], [9.063, 4.689, 22.542], [0.311, 0.729, 22.913], [9.029, 1.672, 17.342], [2.316, 10.204, 15.097], [6.342, 0.971, 14.014], [6.258, 7.936, 12.74], [9.1, 8.692, 9.918], [6.261, 4.252, 14.317], [0.172, 9.82, 19.134], [0.472, 4.587, 19.045], [2.056, 6.895, 17.479], [7.648, 7.244, 15.015], [3.742, 1.769, 13.006], [8.872, 0.421, 15.533], [9.466, 2.848, 13.778], [3.877, 6.441, 14.438], [2.249, 8.671, 11.58], [9.204, 9.459, 17.073], [7.49, 8.129, 17.36], [7.87, 1.95, 14.856], [3.86, 8.194, 15.493], [2.143, 3.961, 17.218]]}, "structure_after_r2SCAN": {"cell_angstrom": [10.5, 10.5, 28.0], "elements": "O Si O O O O O O O O O O O Si Si Si O O Si Si O O O O Si Si O Si Si O Si O Si O O O O Si O Si Si O O O Si O O O O O Si O O O O O O O Si O Si O Si O O Si Si Si Si O O O O Hf O O O Hf O O O Hf O O Hf O O Hf Hf O O Hf O O O O Hf O O O O Hf Hf O Hf O Hf Hf O Hf O O O Hf O O Hf O O Hf O O O Hf Hf O Hf O O O O Hf Hf O O Hf O O O O O Hf O O O Mg O O Sc O O O O Sc Sc Mg Sc Sc O Sc O O O", "tags": "1001100011101111001100100000111001101100011111010110100111100001110011001211212221112211222111111221212222212112122211212211211122122112211122211111111111111111111", "positions_angstrom": [[5.673, 1.304, 12.088], [8.002, 7.991, 5.917], [7.133, 3.147, 7.287], [7.974, 6.45, 9.3], [1.308, 7.406, 10.379], [8.863, 3.274, 5.38], [6.727, 7.056, 5.53], [1.797, 2.548, 8.366], [0.393, 3.548, 10.114], [5.102, 5.144, 12.869], [10.134, 6.114, 14.443], [3.029, 1.208, 6.452], [-0.042, 9.632, 11.789], [6.442, 0.594, 10.875], [7.31, 7.869, 13.552], [0.548, 4.884, 13.909], [7.755, 9.486, 5.255], [6.931, 1.698, 5.031], [5.112, 6.434, 11.897], [3.593, 9.29, 14.92], [6.109, 5.636, 7.663], [7.339, 0.576, 7.391], [-0.219, 0.609, 14.638], [2.779, 5.827, 8.268], [5.842, 5.8, 6.076], [6.678, 1.872, 8.158], [9.803, 2.257, 7.835], [6.895, 0.259, 5.832], [4.749, 8.92, 9.244], [0.554, 4.758, 12.299], [1.523, 4.027, 11.222], [10.271, 7.116, 8.048], [10.006, 3.238, 6.517], [10.402, 1.743, 12.248], [2.522, 2.892, 11.792], [5.298, 10.439, 5.834], [7.877, 3.946, 13.512], [1.329, 0.532, 15.075], [10.113, 4.796, 6.963], [2.876, 5.554, 6.668], [8.895, 7.682, 8.706], [6.941, 1.688, 9.743], [1.68, 8.659, 17.079], [3.554, 7.953, 9.864], [8.934, 9.171, 11.433], [5.526, 5.968, 10.377], [8.03, 8.326, 7.501], [3.638, 7.101, 12.288], [1.516, 6.285, 6.083], [8.624, 8.082, 12.588], [0.62, 0.62, 11.437], [4.183, 9.732, 8.0], [5.392, 9.967, 10.295], [0.881, 2.665, 5.868], [4.234, 6.1, 5.945], [7.795, 10.352, 11.47], [4.295, -0.521, 13.663], [2.191, 0.119, 11.708], [2.493, 6.517, 9.717], [3.01, 3.944, 6.475], [10.464, 6.344, 6.624], [6.355, 4.455, 5.26], [4.367, 0.51, 7.038], [2.547, 5.166, 10.607], [0.389, 0.875, 9.834], [6.375, 6.426, 9.05], [2.219, 2.569, 6.787], [7.271, 3.165, 5.675], [0.384, 2.306, 9.085], [5.879, 7.927, 8.753], [9.401, 7.14, 5.618], [5.075, 1.674, 7.94], [5.231, 1.66, 16.928], [8.756, 9.154, 22.135], [3.887, 3.879, 17.975], [1.313, 0.705, 16.713], [5.255, 7.69, 20.741], [8.799, 4.897, 18.51], [1.755, -0.087, 20.555], [1.756, 2.438, 20.743], [7.006, -0.053, 22.51], [7.159, 2.356, 16.977], [7.152, 6.358, 18.856], [8.844, 6.157, 16.902], [7.004, 6.572, 21.031], [3.504, 5.198, 22.502], [-0.113, 6.353, 18.94], [1.751, -0.352, 18.489], [1.756, 9.155, 22.136], [3.507, 8.006, 22.562], [8.754, -0.092, 20.552], [5.054, 0.012, 18.288], [3.538, 6.229, 18.933], [8.981, 3.531, 16.866], [7.092, 9.306, 14.311], [6.976, 3.797, 18.502], [3.651, 2.788, 16.044], [3.506, -0.052, 22.506], [1.756, 7.688, 20.744], [-0.265, 3.639, 14.63], [5.256, 5.164, 20.55], [2.0, 4.739, 18.385], [3.505, 1.323, 21.035], [8.755, 2.433, 20.746], [5.256, 3.907, 22.131], [7.002, 2.758, 22.561], [3.504, 6.574, 21.033], [8.574, -0.445, 18.476], [7.004, 8.006, 22.558], [0.029, 7.528, 17.344], [5.287, 6.651, 17.052], [0.007, 2.755, 22.561], [6.974, 1.048, 18.845], [5.256, 9.156, 22.135], [8.757, 7.685, 20.743], [0.003, 5.196, 22.511], [3.423, 7.586, 17.311], [4.366, 4.442, 15.354], [8.759, 5.157, 20.55], [8.585, 4.919, 15.114], [1.75, 5.162, 20.552], [3.506, 2.757, 22.561], [0.114, 1.1, 18.934], [0.08, 2.356, 17.351], [0.005, 6.568, 21.036], [2.052, 4.942, 14.375], [5.388, 5.133, 18.432], [4.212, 9.684, 16.391], [0.006, 8.004, 22.562], [7.005, 5.199, 22.502], [2.342, 1.698, 14.596], [1.755, 3.906, 22.134], [7.004, 1.32, 21.036], [6.77, 4.067, 15.9], [3.363, 1.024, 18.864], [0.006, 1.32, 21.035], [5.255, 2.44, 20.74], [3.602, 9.0, 18.734], [4.762, 2.136, 14.313], [6.755, 9.159, 18.004], [5.258, -0.086, 20.554], [8.756, 3.905, 22.135], [0.003, -0.055, 22.506], [8.815, 0.952, 17.045], [1.983, 9.611, 14.64], [5.976, 0.505, 13.954], [6.167, 7.53, 12.45], [9.049, 8.704, 9.907], [5.967, 3.716, 14.055], [-0.126, 9.035, 18.733], [0.122, 3.819, 18.743], [1.768, 6.201, 17.076], [7.399, 6.754, 14.734], [3.503, 1.489, 12.763], [8.613, -0.182, 15.297], [9.183, 2.362, 13.559], [3.648, 5.882, 14.196], [2.255, 8.536, 11.634], [8.919, 8.773, 16.665], [7.155, 7.44, 16.948], [7.509, 1.474, 14.904], [3.585, 7.665, 15.131], [1.777, 3.297, 16.875]]}, "run_times": ["melt and quench of 2 cells with the learned potential PET-MAD, 64 runs (163 atoms): 2,967 to 6,470 s each on 4 vCPUs (AMD EPYC, Intel Xeon).", "r²SCAN relaxation, 128 runs (163 atoms): 99 to 826 s each on 16 vCPUs (AMD EPYC, Intel Xeon).", "HSE06 single point, 4 runs (163 atoms): 669 to 952 s each on 16 vCPUs (Intel Xeon)."]}